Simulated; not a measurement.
{"material": "amorphous Al₇₆Ti₂₄ oxide", "family": "optical oxide films and glasses", "design": {"base": "Al", "second": "Ti", "second_percent": 24, "third": null, "third_percent": 0, "fourth": null, "fourth_percent": 0}, "nominal_atomic_percent": {"Al": 29.01, "O": 61.83, "Ti": 9.16}, "method": "One cell of this glass, which learned potentials quenched from the melt and DFT then relaxed. One cell's values scatter about the glass's. Springs kept the hot anions from pairing. So fast a quench leaves more disorder than a real glass has, and the composition may really crystallise or unmix. VASP then calculated the cells in r²SCAN+rVV10 at one k-point, without spin. A cell counts as relaxed if no force is over 0.15 eV/Å. A learned potential proposes how the ions follow a strain or a field, and directions in which it slides are pinned. That can leave one cell's modulus a fifth too high. The moduli are Voigt's averages, an upper bound. Neighbours are counted within 1.32 times the cation's usual distance to its three nearest anions, and their means are over the cations. The mean bond length averages each kind of bond's median. The formation energy is from the elements' crystals and molecules, whose runs had their own cutoff and k-meshes, with no correction. The electrons' responses are plain r²SCAN's. The spectrum is of independent electrons on a finer mesh, with the empty bands raised by HSE06's shift. Tauc's line is fitted where α is 30,000 to 200,000 per cm, and no gap is given where it ends well below the cells' lowest transitions. The index is at 633 nm, from ε∞ in a finite field, with that spectrum's dispersion.", "check_against_measurements": {"summary": "Against measurements on dense films and bulk glasses of oxides and oxynitrides, this method's mean error, and its root-mean-square error in a change, were: density 1% low and 5% (45 cases); Young's modulus 18% low and 21% (29 cases); index 1% high and 3% (34 cases); dielectric constant κ 3% low and 37% (76 cases); Tauc gap 13% low and 23% (31 cases, and 1 with no value). Over amorphous materials of all sorts, they were 1% high and 2% for 50 bond lengths, and 1% high and 13% for 53 coordination numbers. No formation energy or thermal conductivity was compared.", "properties": {"density": {"bar": "met", "least_change_taken_as_resolved": "12%"}, "Young's modulus": {"bar": "missed, with an error in a change of 21% (23% among films), against a bar of 11% and 64% for predicting no change", "least_change_taken_as_resolved": "26%"}, "refractive index": {"bar": "missed, with an error in a change of 4.1% among films, against a bar of 3.5% and 19% for predicting no change", "least_change_taken_as_resolved": "7%"}, "dielectric constant κ": {"bar": "missed, with an error in a change of 37% (45% among films), against a bar of 15% and 90% for predicting no change", "least_change_taken_as_resolved": "57%"}, "Tauc gap": {"bar": "missed, with an error in a change of 23%, against a bar of 9% and 39% for predicting no change", "least_change_taken_as_resolved": "26%"}, "mean bond length": {"bar": "missed, with an error in a change of 2.7% among films, against a bar of 2% and 22% for predicting no change", "least_change_taken_as_resolved": "4%"}, "mean coordination number": {"bar": "missed, with an error in a change of 13% (15% among films), against a bar of 10% and 69% for predicting no change", "least_change_taken_as_resolved": "17%"}}}, "atoms_in_the_cell": {"Al": 30, "O": 63, "Ti": 9}, "density_g_per_cm3": 3.36, "youngs_modulus_gpa": 136.363, "mean_coordination": 4.897, "mean_bond_length_angstrom": 1.843, "formation_energy_ev_per_atom": -3.226, "static_dielectric_constant": 12.672, "refractive_index": 1.858, "tauc_gap_ev": 4.131, "bulk_modulus_gpa": 122.468, "shear_modulus_gpa": 51.872, "electronic_dielectric_constant": 3.349, "hse06_gap_between_levels_at_gamma_ev": 4.103, "failures": [], "structure_from_the_learned_potential": {"cubic_cell_side_angstrom": 10.373, "positions_angstrom": {"Al": [[3.689, 7.083, 1.289], [1.155, 7.526, 4.497], [7.699, 8.695, 7.711], [0.656, 8.533, 1.334], [3.718, 5.949, 4.284], [10.183, 2.847, 2.667], [1.885, 3.242, 5.424], [6.276, 6.982, 2.552], [0.665, 0.752, 9.379], [9.011, 5.678, 4.162], [3.164, 1.304, 7.886], [8.29, 4.654, 1.473], [0.407, 4.423, 8.195], [3.217, 8.852, 5.822], [8.418, 9.716, 0.041], [6.697, 3.343, 5.036], [4.825, 9.632, 3.134], [7.361, 8.066, 4.734], [5.096, 9.769, 7.747], [7.245, 4.194, 8.091], [9.561, 6.772, 9.677], [5.618, 8.823, 10.319], [6.641, 6.283, 10.232], [7.932, 0.494, 5.824], [9.534, 3.324, 5.879], [6.123, 1.552, 9.763], [8.946, 2.171, 8.495], [1.63, 3.014, 10.278], [7.012, 1.884, 2.72], [4.345, 3.894, 6.431]], "O": [[6.712, 10.162, 6.911], [5.003, 2.568, 5.301], [0.247, 3.199, 4.355], [4.733, 6.756, 10.21], [4.703, 4.002, 10.06], [2.685, 5.68, 0.75], [4.617, 9.019, 1.482], [8.277, 4.313, 5.042], [2.831, 0.612, 2.049], [6.568, 5.267, 1.479], [0.789, 8.879, 3.169], [0.146, 2.698, 9.27], [0.19, 0.459, 4.742], [8.952, 3.947, 7.716], [1.391, 8.804, 5.931], [5.387, 0.915, 3.184], [8.408, 5.549, 10.32], [6.159, 8.425, 8.628], [0.718, 3.872, 6.577], [9.243, 0.619, 9.444], [0.223, 1.112, 2.429], [4.895, 1.234, 8.559], [8.271, 9.554, 4.552], [7.93, 0.478, 2.225], [8.659, 8.267, 9.285], [2.407, 8.246, 1.24], [3.377, 9.655, 4.172], [1.745, 6.141, 3.202], [7.269, 7.487, 6.4], [2.385, 1.467, 9.825], [0.209, 6.906, 0.776], [1.286, 0.668, 7.724], [1.087, 9.739, 0.012], [0.959, 3.582, 1.433], [6.758, 7.724, 0.939], [6.605, 5.759, 8.54], [6.22, 3.919, 6.716], [0.152, 6.081, 8.487], [5.941, 8.413, 3.709], [3.207, 4.373, 4.957], [9.124, 9.499, 6.959], [9.606, 5.154, 2.551], [2.043, 4.282, 9.147], [4.584, 8.139, 6.762], [4.542, 6.359, 2.687], [8.469, 2.993, 2.055], [4.112, 5.352, 7.608], [2.493, 1.818, 4.436], [7.533, 1.789, 4.617], [3.623, 10.306, 6.838], [6.735, 10.297, 10.233], [3.028, 2.793, 6.961], [4.056, 9.478, 9.493], [6.034, 2.258, 1.042], [7.648, 6.678, 3.638], [6.068, 3.433, 3.283], [9.342, 9.099, 1.433], [9.069, 1.697, 6.705], [10.057, 6.761, 4.93], [7.318, 2.658, 9.055], [3.678, 3.368, 2.299], [5.24, 5.927, 5.307], [2.865, 7.27, 4.994]], "Ti": [[1.81, 0.285, 3.535], [5.205, 3.814, 1.521], [9.322, 10.162, 3.035], [2.953, 9.934, 0.492], [4.21, 2.249, 3.732], [3.64, 5.243, 9.398], [5.565, 6.633, 6.926], [0.303, 10.155, 6.423], [1.082, 5.527, 1.725]]}}, "structure_relaxed_by_dft": {"cubic_cell_side_angstrom": 10.357, "positions_angstrom": {"Al": [[3.682, 7.059, 1.294], [1.16, 7.523, 4.483], [7.691, 8.697, 7.745], [0.676, 8.513, 1.343], [3.736, 5.963, 4.301], [10.194, 2.833, 2.654], [1.885, 3.264, 5.424], [6.276, 6.949, 2.549], [0.651, 0.758, 9.406], [9.011, 5.654, 4.163], [3.135, 1.311, 7.883], [8.281, 4.645, 1.466], [0.378, 4.447, 8.179], [3.223, 8.875, 5.799], [8.351, 9.792, 0.205], [6.686, 3.299, 4.989], [4.841, 9.59, 3.124], [7.351, 8.025, 4.735], [5.071, 9.766, 7.741], [7.215, 4.168, 8.052], [9.533, 6.81, 9.667], [5.597, 8.793, 10.294], [6.639, 6.279, 10.208], [7.923, 0.48, 5.815], [9.519, 3.302, 5.873], [6.086, 1.555, 9.737], [8.925, 2.166, 8.503], [1.634, 3.036, 10.249], [7.045, 1.845, 2.655], [4.335, 3.882, 6.406]], "O": [[6.702, 10.157, 6.925], [4.962, 2.568, 5.212], [0.246, 3.208, 4.341], [4.729, 6.735, 10.2], [4.684, 3.969, 10.055], [2.687, 5.66, 0.754], [4.609, 9.003, 1.473], [8.261, 4.284, 5.026], [2.856, 0.639, 2.077], [6.553, 5.25, 1.463], [0.8, 8.884, 3.179], [0.141, 2.703, 9.271], [0.135, 0.465, 4.727], [8.928, 3.929, 7.703], [1.392, 8.852, 5.874], [5.453, 0.867, 3.129], [8.406, 5.566, 10.318], [6.13, 8.373, 8.613], [0.709, 3.851, 6.582], [9.215, 0.633, 9.491], [0.241, 1.095, 2.427], [4.858, 1.238, 8.548], [8.229, 9.535, 4.514], [7.97, 0.447, 2.058], [8.629, 8.316, 9.328], [2.419, 8.244, 1.267], [3.414, 9.704, 4.171], [1.73, 6.164, 3.19], [7.263, 7.492, 6.412], [2.385, 1.482, 9.819], [0.237, 6.898, 0.757], [1.271, 0.662, 7.747], [1.095, 9.748, 0.067], [0.972, 3.573, 1.432], [6.739, 7.716, 0.948], [6.598, 5.734, 8.522], [6.2, 3.844, 6.679], [0.114, 6.109, 8.456], [5.934, 8.373, 3.709], [3.175, 4.432, 4.994], [9.1, 9.468, 6.92], [9.595, 5.154, 2.542], [2.024, 4.306, 9.116], [4.57, 8.15, 6.749], [4.537, 6.34, 2.692], [8.49, 2.978, 2.026], [4.129, 5.335, 7.601], [2.458, 1.83, 4.432], [7.546, 1.747, 4.57], [3.602, 10.312, 6.825], [6.668, 10.281, 10.185], [3.024, 2.785, 6.938], [4.03, 9.448, 9.474], [6.037, 2.24, 1.03], [7.641, 6.643, 3.638], [6.118, 3.399, 3.228], [9.345, 9.026, 1.488], [9.059, 1.673, 6.706], [10.045, 6.759, 4.925], [7.287, 2.649, 9.033], [3.682, 3.325, 2.323], [5.26, 5.933, 5.315], [2.879, 7.306, 4.958]], "Ti": [[1.788, 0.305, 3.555], [5.207, 3.794, 1.53], [9.324, 10.119, 3.047], [2.966, 9.936, 0.513], [4.191, 2.127, 3.668], [3.638, 5.235, 9.388], [5.557, 6.648, 6.939], [0.286, 10.164, 6.429], [1.069, 5.522, 1.726]]}}, "run_times": ["melt and quench on the learned potential PET-MAD-S 1.6 (with VASP's single points, to correct its pressure), 6 runs (97 to 102 atoms): 4,474 to 6,767 s each on 4 vCPUs (AMD EPYC).", "r²SCAN+rVV10 relaxation in VASP, 6 runs (97 to 102 atoms): 310 to 1,076 s each on 16 vCPUs (AMD EPYC).", "r²SCAN response to a field in VASP, 4 runs (97 to 102 atoms): 713 to 1,248 s each on 16 vCPUs (AMD EPYC).", "r²SCAN+rVV10 force constants in VASP, 4 runs (97 to 102 atoms): 474 to 1,117 s each on 16 vCPUs (AMD EPYC, Intel Xeon).", "r²SCAN+rVV10 elastic constants in VASP, 6 runs (97 to 102 atoms): 678 to 1,417 s each on 16 vCPUs (AMD EPYC).", "HSE06 levels in VASP, 4 runs (97 to 102 atoms): 96 to 188 s each on 16 vCPUs (AMD EPYC, Intel Xeon).", "r²SCAN optical spectrum in VASP, 4 runs (97 to 102 atoms): 325 to 619 s each on 16 vCPUs (AMD EPYC)."]}